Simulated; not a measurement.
{"formula": "Y3Ni8Ga", "space_group": "R3m", "property": "orbital make-up of the electronic states", "method": {"name": "r²SCAN, with Löwdin's projections of the states", "program": "our DFT code", "known_error": "In our tests on 61 crystals, our DFT code and VASP agreed within 0.05 eV on a centre and 1 point on a share nine times in ten, but another choice of orbitals often changes a share by 10 to 60% of itself, and typically moves a centre by 0.1 eV, or by 0.3 for an early metal's d and 0.7 for a metal's p."}, "notes": ["Our DFT code projects the states on free atoms' orbitals, made orthogonal by Löwdin's method, and our own script averages over energy, so counts and shares are approximate.", "A shell's centre is the mean energy of the middle 80% of its filled states, over all its element's atoms, and its marks are the means around their 10% and 90% points. Its count includes its share of the bonds, so a formally empty shell has one too.", "Energies are from the Fermi level, and states are counted down to −12 eV, or −17 for Y 4d, Ga 4s and Ga 4p. A shell may have gaps between its marks, so its centre is a mean and needn't be a level. Weight in a distant band can pull a mark far out, and the centre too.", "Densities of states are of both spins, and are converged to about 5%, except beside narrow peaks and in dips. Those at the Fermi level are averaged over about 0.1 eV, so beside a steep edge they take in its tail.", "The rest of the states lies in shells that aren't named, such as most elements' outer s, or in no orbital, as between the atoms. Most metals' empty p shells aren't projected on, so their neighbours' counts and shares take in part of that weight.", "The d shell of Y is wide enough to take in part of the neighbours' states, so its weight in the filled states and at the Fermi level can be too high."], "structure": {"cell": {"a": 4.961, "c": 24.216}, "sites": [["Y", "3a", 0, 0, 0], ["Y", "3a", 0, 0, 0.1291], ["Y", "3a", 0, 0, 0.5159], ["Ni", "3a", 0, 0, 0.3172], ["Ni", "3a", 0, 0, 0.8176], ["Ni", "9b", 0.1674, 0.8326, 0.4], ["Ni", "9b", 0.1683, 0.8317, 0.9023], ["Ga", "3a", 0, 0, 0.6404]], "relaxed_in": "r²SCAN", "starting_structure": "a calculated one from the Alexandria database"}, "values": {"filled_shells": {"Y 4d": {"electrons_per_atom": 2.4, "centre_eV": -2.71, "lower_mark_eV": -5.0, "upper_mark_eV": -0.8}, "Ni 3d": {"electrons_per_atom": 8.9, "centre_eV": -1.9, "lower_mark_eV": -3.3, "upper_mark_eV": -0.7}, "Ga 4s": {"electrons_per_atom": 1.3, "centre_eV": -6.86, "lower_mark_eV": -8.4, "upper_mark_eV": -2.0}, "Ga 4p": {"electrons_per_atom": 2.3, "centre_eV": -3.47, "lower_mark_eV": -5.8, "upper_mark_eV": -1.1}}, "states_at_the_fermi_level_per_eV_per_atom": 0.77, "mean_states_per_eV_per_atom_in_ranges_from_the_fermi_level": {"−1.5 to 0 eV": 1.65, "−0.3 to 0 eV": 0.86, "0 to 0.3 eV": 0.65, "0 to 1.5 eV": 0.56}, "shares_at_the_fermi_level_percent": {"Ni 3d": 64, "Y 4d": 14, "Ga 4p": 7, "Ga 4s": 1, "the rest": 15}, "states_at_the_fermi_level_per_eV_per_atom_of_its_element": {"Y 4d": 0.44, "Ni 3d": 0.74, "Ga 4s": 0.055, "Ga 4p": 0.61}}, "ground_state": {"method": "r²SCAN", "program": "our DFT code", "energy_above_hull_meV_per_atom": 56, "magnetic_order": "none"}, "notes_on_the_results": {"notes": ["Within 1.5 eV of the Fermi level the density of states, per eV and atom and averaged over about 0.1 eV, is highest (3.30) at −1.15 eV. It stays above half of that from −1.38 to −0.68 eV. Within 1.5 eV of the Fermi level it is lowest (0.34) at +0.70 eV."]}, "run_times": {"this_property": ["Our DFT code, r²SCAN single point with density of states (12 atoms, 9×9×9 k-mesh, 16×16×16 k-mesh for the density of states): 1.8 min on 16 vCPUs (Intel Xeon)."]}}